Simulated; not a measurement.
{"formula": "Ba2CaWN4", "space_group": "Fddd", "property": "band gap under pressure", "method": {"name": "r²SCAN, from cells of slightly less and more volume with the shape and atoms relaxed, at 0 K", "program": "dft", "known_error": "In our tests of r²SCAN on nine mostly stiff crystals without moments, the gap's dE/d ln V was on average 1.0 eV from the measured one and its dE/dP 7 meV per GPa, though a soft crystal's error per GPa can be many times that."}, "notes": ["The slopes leave out spin–orbit coupling, which can change them.", "The remaining notes are on the crystal's structure and ground state.", "A real form can lie above another if it is made at high pressure or temperature. DFT can also misrank two forms, as r²SCAN puts rutile above anatase, and hcp Co above bcc.", "The gap in r²SCAN is typically 20 to 30% too narrow, by our tests."], "caution": "Some of these results are doubtful; see the notes after them.", "structure": {"origin_choice": 2, "cell": {"a": 10.842, "b": 11.998, "c": 17.967}, "sites": [["Ba", "16e", 0.3049, 0.125, 0.125], ["Ba", "16g", 0.125, 0.125, 0.5133], ["Ca", "16g", 0.125, 0.125, 0.2859], ["W", "16f", 0.125, 0.3825, 0.125], ["N", "32h", 0.0147, 0.0261, 0.3828], ["N", "32h", 0.1163, 0.2919, 0.2093]], "relaxed_in": "r²SCAN", "starting_structure": "a measured one from the Crystallography Open Database"}, "values": {"gap_slope_with_pressure_meV_per_GPa": null, "gap_slope_with_log_volume_eV": null, "least_direct_gap_slope_with_log_volume_eV": -0.4, "hydrostatic_bulk_modulus_GPa": 83.3}, "ground_state": {"method": "r²SCAN", "program": "dft", "energy_above_hull_meV_per_atom": 12, "band_gap_eV": 2.29, "band_gap_with_spin_orbit_eV": 2.29, "magnetic_order": "none"}, "notes_on_the_results": {"notes": ["With 2% less and more volume (steps of 0.02 in ln V), and the shape and atoms relaxed, the pressure changes by +1.74 and −1.60 GPa, which is a bulk modulus of 83.3 GPa. Each 1% of volume changes a by 0.35%, b by 0.27% and c by 0.39%.", "The r²SCAN gap changes by +8 meV when squeezed and by −40 meV when stretched. Those make no single slope, as the bottom of the conduction bands moves to another k-point when stretched. The squeezed side alone gives a dE/d ln V of −0.38 eV and the stretched side −1.98, and neither counts as a result.", "The least direct gap changes by +8 meV when squeezed and by −9 meV when stretched, so its dE/d ln V is −0.40 eV and its dE/dP is 4.9 meV per GPa.", "A slope of under 1 eV in the volume is within the method's error, so even its sign is unsure.", "The remaining notes are on the crystal's structure and ground state.", "The crystal lies 12 meV per atom above another structure of this formula, one built by analogy with a form of Ba₂CaMoN₄, in space group Pbca."]}, "run_times": {"this_property": ["r²SCAN relaxation in a fixed cell, 6 runs (32 atoms, 75 k-points): from 27 s (4 steps) to 45 s (6 steps) on 16 vCPUs (AMD EPYC), summing to 3.2 min.", "r²SCAN single point with band energies, 3 runs (32 atoms, 3×3×3 k-mesh): from 14 s (bands at 19 k-points) to 20 s (bands at 37 k-points) on 16 vCPUs (AMD EPYC), summing to 49 s.", "Together these used 64 vCPU-minutes."]}}